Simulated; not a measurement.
{"formula": "Na2Cr3Te2Se4", "space_group": "C2/m", "property": "relaxed structure and formation energy", "method": {"name": "r²SCAN", "program": "dft", "known_error": "On magnetic metals in our tests, it missed measured formation enthalpies by 0.08 eV per atom and volumes by 2% on average. Its competing phases and elements may have used any of our builds. Put on one zero, their energies agreed within 0.13 meV per atom in nine of ten, but about one magnetic run in fifty ended in another state."}, "notes": ["A learned potential took the relaxation's first steps, and DFT finished it. No distortion of lower symmetry was looked for, except any that an order of spins or orbitals brings, so the crystal may be unstable against one.", "The values with spin–orbit coupling rest on a further run, with no atom moved and the spins started along c. All the others leave it out.", "The hull is built from a list of measured and predicted phases of these elements, in the same method. Most of those were relaxed by a learned potential and then loosely by DFT, which in a few left the potential's cell as it was.", "In our tests the cohesive energies of 22 transition metals missed by 0.4 eV per atom on average, and a compound carries its elements' errors in proportion.", "The states at the Fermi level are averaged over about 0.1 eV.", "A label such as Cr1 counts that element's sites, in the structure's order.", "Our list of phases has no other structure of this formula, so none was compared.", "Without a U, r²SCAN can turn an insulating sulfide or selenide with moments into a metal, as r²SCAN did GaV₄S₈ in our tests, though most such metals had no gap in HSE06 either.", "r²SCAN can give a metal moments that are too large, or that the real one lacks, and can choose the wrong order."], "caution": "Some of these results are doubtful; see the notes after them.", "structure": {"cell": {"a": 6.501, "b": 11.159, "c": 7.356, "beta": 102.9}, "sites": [["Na", "4g", 0, 0.1951, 0], ["Cr", "2c", 0, 0, 0.5], ["Cr", "4h", 0, 0.3266, 0.5], ["Te", "4i", 0.2819, 0, 0.2724], ["Se", "8j", 0.2186, 0.1644, 0.693]], "relaxed_in": "r²SCAN", "before_relaxation": {"source": "a calculated one, made by putting other elements into a structure from the Materials Project or the Crystallography Open Database and relaxing it with the learned potential PET-OMat", "space_group": "C2/m", "cell": {"a": 6.525, "b": 11.332, "c": 7.34, "beta": 103.37}, "sites": [["Na", "4g", 0, 0.1921, 0], ["Cr", "2c", 0, 0, 0.5], ["Cr", "4h", 0, 0.3253, 0.5], ["Te", "4i", 0.2838, 0, 0.2774], ["Se", "8j", 0.2191, 0.1636, 0.6903]]}}, "values": {"formation_energy_eV_per_atom": -0.868, "energy_above_hull_meV_per_atom": 42, "cohesive_energy_eV_per_atom": 3.35, "band_gap_eV": 0.0, "states_at_fermi_level_per_eV_per_atom": 0.25, "unenhanced_sommerfeld_coefficient_mJ_per_K2_per_mol_of_atoms": 0.59, "density_g_per_cm3": 4.94, "volume_Å3_per_atom": 23.64, "magnetic_order": "ferromagnetic", "kind_of_order_is_decided_in_this_method": false, "net_moment_μB_per_formula_unit": 8.26, "formation_energy_with_spin_orbit_eV_per_atom": -0.867, "band_gap_with_spin_orbit_eV": 0.0, "states_at_fermi_level_with_spin_orbit_per_eV_per_atom": 0.26, "dimensions_of_bonding": 3, "is_polar": false, "nearest_neighbours_Å": {"Cr–Se": 2.53, "Cr–Te": 2.74, "Na–Se": 2.94}, "neighbours": {"Na": "4 Se (2 at 2.94 and 2 at 3.01 Å) and 2 Te at 3.24 Å", "Cr1": "4 Se at 2.55 Å and 2 Te at 2.74 Å [CrSe₄Te₂ octahedron]", "Cr2": "4 Se (2 at 2.53 and 2 at 2.56 Å) and 2 Te at 2.74 Å [CrSe₄Te₂ octahedron, angles 88 to 96°]", "Te": "3 Cr at 2.74 Å and 2 Na at 3.24 Å", "Se": "3 Cr (1 at 2.53, 1 at 2.55 and 1 at 2.56 Å) and 2 Na at 2.94 and 3.01 Å"}, "shortest_distances_of_other_pairs_Å": {"Na–Na": 3.47, "Cr–Cr": 3.64, "Na–Cr": 3.96}, "lowest_mixture_of_other_formulas": [{"formula": "NaCrSe2", "space_group": "R-3m", "share_of_atoms": 0.727, "formation_energy_eV_per_atom": -1.105, "structure_is_from": "the Materials Project"}, {"formula": "Cr5Te8", "space_group": "C2/m", "share_of_atoms": 0.169, "formation_energy_eV_per_atom": -0.444, "structure_is_from": "the Materials Project"}, {"formula": "CrTe3", "space_group": "P2_1/c", "share_of_atoms": 0.104, "formation_energy_eV_per_atom": -0.293, "structure_is_from": "the Materials Project"}], "energy_above_that_mixture_meV_per_atom": 42}, "notes_on_the_results": {"notes": ["Through its 2 Te and 4 Se, Na shares edges with 3 Na and 6 Cr, and corners with 6 Cr. Through its 2 Te and 4 Se, each Cr shares edges with 4 Na and 6 Cr, and corners with 4 Na.", "The formation energy is relative to bcc Na, antiferromagnetic bcc Cr, trigonal Te and trigonal Se.", "The magnetic order is undecided, since the lowest states are too close to rank with confidence.", "Its electrons could fill whole bands, but these overlap the next by at least 0.85 eV."]}, "run_times": {"relaxation_and_ground_state": ["The learned potential PET-OMat, first guess at the structure, which DFT may not use (11 atoms): 13 s on 4 vCPUs (AMD EPYC).", "r²SCAN single point, 2 runs (11 atoms): 22 s (36 k-points, spin-polarised) and 24 s (180 k-points, light settings) on 4 vCPUs (Intel Xeon).", "r²SCAN single point, 24 runs (spin-polarised): from 7 s (11 atoms, 180 k-points, light settings) to 2.4 min (44 atoms, 128 k-points) on 16 vCPUs, summing to 13 min.", "r²SCAN relaxation, 4 runs (spin-polarised): from 21 s (11 atoms, 180 k-points, 5 steps) to 2.0 min (44 atoms, 48 k-points, 6 steps) on 16 vCPUs (AMD EPYC), summing to 4.6 min.", "r²SCAN single point with band energies (11 atoms, 8×8×8 k-mesh, bands at 258 k-points, spin-polarised): 48 s on 16 vCPUs (AMD EPYC).", "r²SCAN single point with density of states (11 atoms, 84 k-points, 672-point k-mesh for the density of states, spin-polarised): 30 s on 16 vCPUs (Intel Xeon).", "r²SCAN+SOC single point with density of states (11 atoms, 84 k-points, 672-point k-mesh for the density of states): 2.9 min on 16 vCPUs (Intel Xeon).", "Together these used 6.0 vCPU-hours."]}}